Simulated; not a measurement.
{"formula": "MoCr2Ga", "space_group": "Ama2", "property": "plasma frequency and Fermi velocity", "method": {"name": "r²SCAN", "program": "The DFT code and BoltzTraP2 26.3.1", "known_error": "In our tests on 28 metals, its plasma frequencies missed the measured ones by 13% in the median and were mostly too high, most of all in the magnets Fe and FeSn, at 1.7 and 2.6 times the measured."}, "notes": ["BoltzTraP2 interpolated the bands from 902 irreducible k-points. The sums over the Fermi surface are at 300 K, without spin–orbit coupling. The plasma frequency is Drude's, unscreened. All electrons are taken to have one mean free path λ, which isn't calculated. Correlations that make electrons heavier are left out.", "These are the figures of the magnetic order that is given, and can change much with that order.", "The remaining notes are on the crystal's structure and ground state.", "r²SCAN puts the magnetic metals Cr, Fe and Co too low in energy beside many of their compounds, so one that has been made can seem unstable, most of all where that element is among its competing phases.", "r²SCAN can give a metal moments that are too large, or that the real one lacks, and can choose the wrong order."], "caution": "The crystal's structure or ground state is in some doubt; see the notes after the results.", "values": {"plasma_frequency_eV": 2.91, "rms_fermi_velocity_1e5_m_per_s": 3.1, "resistivity_times_mean_free_path_1e-16_ohm_m2": 19.0, "lowest_plasma_frequency_eV": 2.83, "highest_plasma_frequency_eV": 2.98, "resistivity_times_mean_free_path_along_best_axis_1e-16_ohm_m2": 18.0, "resistivity_times_mean_free_path_along_worst_axis_1e-16_ohm_m2": 21.0}, "structure": {"cell": {"a": 4.779, "b": 6.745, "c": 6.819}, "sites": [["Mo", "4b", 0.25, 0.1235, 0], ["Cr", "4a", 0, 0, 0.3713], ["Cr", "4b", 0.25, 0.3717, 0.2517], ["Ga", "4b", 0.25, 0.243, 0.6249]], "relaxed_in": "r²SCAN", "starting_structure": "a calculated one from the Open Quantum Materials Database"}, "ground_state": {"method": "r²SCAN", "program": "dft", "energy_above_hull_meV_per_atom": 133, "magnetic_order": "antiferromagnetic"}, "notes_on_the_results": {"notes": ["The plasma frequency is 2.98 eV along b, 2.91 along c and 2.83 along a, with a root mean square of 2.91. On their own k-mesh, these sums have 0.46 states per eV and atom at the Fermi level.", "The resistivity times λ is 18.0 × 10⁻¹⁶ Ω m² along b, 18.4 along c and 21.0 along a, with a harmonic mean of 19.0.", "The remaining notes are on the crystal's structure and ground state.", "In its magnetic order, a distortion strains the crystal by up to 0.5% and shifts atoms by up to 0.02 Å, which is averaged out in the structure that is given."]}, "run_times": {"this_property": ["r²SCAN single point with band energies, 4 runs (8 atoms, 864 k-points, spin-polarised): from 59 s (bands at 322 k-points) to 82 s (bands at 451 k-points) on 16 vCPUs (AMD EPYC), summing to 4.6 min.", "BoltzTraP2, band interpolation and Boltzmann transport, 2 runs (8 atoms, 12 bands): 5 s (322 irreducible k-points) and 6 s (902 irreducible k-points) on 4 vCPUs (Intel Xeon).", "Together these used 75 vCPU-minutes."]}}